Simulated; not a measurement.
{"formula": "Sr2La2CoFeO8", "space_group": "Pm", "property": "effective masses", "method": {"name": "r²SCAN+U without spin–orbit coupling or phonons, as the bare bands' conductivity masses, averaged over each edge's carriers at 300 K", "program": "The DFT code and BoltzTraP2 26.3.1"}, "notes": ["A carrier's mass is the harmonic mean over directions.", "The distance to the next band is the least at one k-point, among the states within 0.1 eV of the edge.", "The moments are held in their order, which a real crystal may have lost at 300 K. Another order, even of nearly the same energy, can halve or double a heavy mass.", "Values are capped at 50 mₑ. A heavier mass is only rough, and the interpolation's noise can make it far too light.", "These masses can depend strongly on the U, and with the same U two codes differed by a quarter in one of our tests. Real carriers in such a crystal may hop as small polarons, which are left out.", "The remaining notes are on the crystal's structure and ground state.", "In our tests on oxides, the gap in r²SCAN with a U missed measured ones by 0.5 eV on average, and was about as often too wide as too narrow.", "r²SCAN+U can choose the wrong magnetic order, or give one to a crystal that really has none.", "With a U, an order of the d orbitals can distort a crystal far more than it really does."], "caution": "Some of these results are doubtful; see the notes after them.", "structure": {"cell": {"a": 5.401, "b": 5.386, "c": 6.97, "beta": 112.72}, "sites": [["Sr", "1a", 0, 0, 0], ["Sr", "1b", 0.209, 0.5, 0.4233], ["La", "1a", 0.6993, 0, 0.4293], ["La", "1b", 0.4928, 0.5, 0.9924], ["Co", "1a", 0.35, 0, 0.7044], ["Fe", "1b", 0.8587, 0.5, 0.72], ["O", "1a", 0.2093, 0, 0.3756], ["O", "1a", 0.5338, 0, 0.0697], ["O", "1b", 0.0218, 0.5, 0.0341], ["O", "1b", 0.6791, 0.5, 0.3655], ["O", "2c", 0.1052, 0.2474, 0.7089], ["O", "2c", 0.6023, 0.25, 0.7163]], "relaxed_in": "r²SCAN+U (U = 2.3 eV on Co and 2.5 eV on Fe)", "starting_structure": "a calculated one from the Materials Project"}, "values": {"electron_mass_mₑ": 3.0, "electron_masses_by_direction_mₑ": {"along b": 1.8, "along a": 2.3, "normal to the ab plane": "over 50"}, "electron_density_of_states_mass_mₑ": 4.8, "effective_density_of_conduction_states_at_300_K_per_cm3": 2.7e+20, "distance_to_the_next_conduction_band_of_its_spin_eV": 1.07, "hole_mass_mₑ": 3.2, "hole_masses_by_direction_mₑ": {"along b": 2.1, "along a": 2.4, "normal to the ab plane": 26}, "hole_density_of_states_mass_mₑ": 3.5, "effective_density_of_valence_states_at_300_K_per_cm3": 1.6e+20, "distance_to_the_next_valence_band_of_its_spin_eV": 0.68}, "ground_state": {"method": "r²SCAN+U", "program": "dft", "energy_above_hull_meV_per_atom": 20, "magnetic_order": "antiferromagnetic"}, "notes_on_the_results": {"notes": ["Electrons: 1.76 mₑ along b, 2.34 along a and 460 normal to the ab plane, with a harmonic mean of 3.01. Their density-of-states mass, with all bands and valleys, is 4.83 mₑ. At the edge's own wavevector, the next band of its spin lies 1.15 eV higher. Among the states within 0.1 eV of the edge, that vertical distance falls to about 1.07 eV.", "The gap of these bands, 0.51 eV, is well under HSE06's, 1.74, but HSE06 can overstate the gaps of such compounds, so either may be the nearer.", "The real crystal may be a metal, without these band edges.", "The magnetic cell is twice as large as the crystal's primitive cell. That folds the bands, so the next band can be the same one, brought from another wavevector.", "The remaining notes are on the crystal's structure and ground state.", "The crystal's relaxation began in space group Amm2 with 14 atoms in the primitive cell, and didn't keep that symmetry.", "Another structure of this formula, one from the Materials Project in space group Amm2, lies 19 meV per atom below the crystal."], "on_the_method": {"known_error": "We have no test on magnets or on bands as narrow as its electrons' and holes', whose masses depend strongly on the functional and the U, and whose real carriers often hop as small polarons."}}, "run_times": {"this_property": ["r²SCAN+U single point with band energies, 6 runs (28 atoms, 120 k-points, spin-polarised): from 83 s (bands at 50 k-points) to 4.7 min (bands at 320 k-points) on 16 vCPUs (AMD EPYC), summing to 21 min.", "BoltzTraP2, band interpolation and Boltzmann transport (28 atoms, 6 bands, 732 irreducible k-points): 19 s on 4 vCPUs (Intel Xeon).", "Together these used 5.7 vCPU-hours."]}}